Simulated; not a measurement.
{"formula": "WMnIr2", "space_group": "P4/mmm", "property": "orbital make-up of the electronic states", "method": {"name": "r²SCAN, with Löwdin's projections of the states", "program": "our DFT code", "known_error": "In our tests on 61 crystals, our DFT code and VASP agreed within 0.05 eV on a centre and 1 point on a share nine times in ten, but another choice of orbitals often changes a share by 10 to 60% of itself, and typically moves a centre by 0.1 eV, or by 0.3 for an early metal's d and 0.7 for a metal's p."}, "notes": ["Our DFT code projects the states on free atoms' orbitals, made orthogonal by Löwdin's method, and our own script averages over energy, so counts and shares are approximate.", "A shell's centre is the mean energy of the middle 80% of its filled states, over all its element's atoms, and its marks are the means around their 10% and 90% points. Its count includes its share of the bonds, so a formally empty shell has one too.", "Energies are from the Fermi level, and states are counted down to −12 eV, or −17 for W 5d. A shell may have gaps between its marks, so its centre is a mean and needn't be a level. Weight in a distant band can pull a mark far out, and the centre too.", "Densities of states are of both spins, and are converged to about 5%, except beside narrow peaks and in dips. Those at the Fermi level are averaged over about 0.1 eV, so beside a steep edge they take in its tail.", "The rest of the states lies in shells that aren't named, such as most elements' outer s, or in no orbital, as between the atoms. Most metals' empty p shells aren't projected on, so their neighbours' counts and shares take in part of that weight.", "These states are calculated without spin–orbit coupling, which would split Ir 5d and W 5d.", "The remaining notes are on the crystal's structure and ground state.", "r²SCAN can give a metal moments that are too large, or that the real one lacks, and can choose the wrong order."], "values": {"filled_shells": {"W 5d": {"electrons_per_atom": 4.9, "centre_eV": -3.64, "lower_mark_eV": -6.4, "upper_mark_eV": -0.8}, "Mn 3d": {"electrons_per_atom": 5.7, "centre_eV": -2.61, "lower_mark_eV": -5.3, "upper_mark_eV": -0.8}, "Ir 5d": {"electrons_per_atom": 7.9, "centre_eV": -3.83, "lower_mark_eV": -6.2, "upper_mark_eV": -1.2}}, "states_at_the_fermi_level_per_eV_per_atom": 0.57, "mean_states_per_eV_per_atom_in_ranges_from_the_fermi_level": {"−1.5 to 0 eV": 0.8, "−0.3 to 0 eV": 0.59, "0 to 0.3 eV": 0.62, "0 to 1.5 eV": 0.78}, "shares_at_the_fermi_level_percent": {"Ir 5d": 43, "Mn 3d": 27, "W 5d": 22, "the rest": 8}, "states_at_the_fermi_level_per_eV_per_atom_of_its_element": {"W 5d": 0.51, "Mn 3d": 0.61, "Ir 5d": 0.49}}, "structure": {"cell": {"a": 3.857, "c": 3.782}, "sites": [["W", "1a", 0, 0, 0], ["Mn", "1c", 0.5, 0.5, 0], ["Ir", "2e", 0, 0.5, 0.5]], "relaxed_in": "r²SCAN", "starting_structure": "a calculated one from the Alexandria database"}, "ground_state": {"method": "r²SCAN", "program": "our DFT code", "energy_above_hull_meV_per_atom": 122, "magnetic_order": "ferrimagnetic"}, "notes_on_the_results": {"notes": ["Within 1.5 eV of the Fermi level the density of states, per eV and atom and averaged over about 0.1 eV, is highest (1.11) at the lower end of that range. Within 1.5 eV of the Fermi level it is lowest (0.53) at +0.50 eV."]}, "run_times": {"this_property": ["Our DFT code, r²SCAN single point with density of states (4 atoms, 9×9×9 k-mesh, 17×17×17 k-mesh for the density of states, spin-polarised): 51 s on 4 vCPUs (AMD EPYC)."]}}